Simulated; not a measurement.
{"formula": "Rb2AgF5", "space_group": "P4/mmm", "property": "band gap", "method": {"name": "HSE06, without phonons or spin–orbit coupling", "program": "dft", "known_error": "We have no test on such magnets, and in our tests on 44 magnetic insulators of 3d metals HSE06 missed the measured gap by 0.7 eV on average."}, "notes": ["Whether the gap is direct is judged in the zone of the magnetic cell, which is twice as large as the crystal's primitive cell and folds its bands.", "The remaining notes are on the crystal's structure and ground state.", "r²SCAN can choose the wrong magnetic order, or give one to a crystal that really has none."], "values": {"band_gap_eV": 2.17, "gap_type": "indirect, but nearly direct", "least_direct_gap_eV": 2.18, "sizes_of_the_largest_moments_within_atomic_spheres_μB": {"Ag": 0.92, "F": 0.18}}, "structure": {"cell": {"a": 6.241, "c": 4.093}, "sites": [["Rb", "2e", 0, 0.5, 0.5], ["Ag", "1a", 0, 0, 0], ["F", "1b", 0, 0, 0.5], ["F", "4j", 0.2331, 0.2331, 0]], "relaxed_in": "r²SCAN", "starting_structure": "a calculated one from the Alexandria database"}, "ground_state": {"method": "r²SCAN", "program": "dft", "energy_above_hull_meV_per_atom": 18, "band_gap_eV": 0.51, "magnetic_order": "antiferromagnetic"}, "run_times": {"this_property": ["HSE06 single point with band energies (16 atoms, 3×3×3 k-mesh, bands at 7 k-points, spin-polarised): 44 s on 16 vCPUs (Intel Xeon)."]}}